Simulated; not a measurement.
{"formula": "Sn2Se3", "space_group": "Cc", "property": "refractive index and optical absorption", "method": {"name": "r²SCAN+rVV10 by independent particles, moved to HSE06's gap, without excitons, local fields, phonons or spin–orbit coupling", "program": "dft", "known_error": "In our tests on 54 crystals with direct gaps over 1.2 eV, it missed the refractive index measured below the gap by 3% on average, while Abbe numbers were about a quarter too high, and absorption near the edge was often only half the measured."}, "notes": ["The onsets share the error of HSE06's gap. In our tests on 150 semiconductors to which it gave 1 to 4 eV, HSE06 missed the measured gap by 0.3 eV on average, and was up to about 1 eV too narrow in ionic ones.", "Coordinates of k are in the reciprocal axes of the conventional cell."], "caution": "The crystal's structure or ground state is in some doubt; see the notes after the results.", "structure": {"cell": {"a": 7.403, "b": 11.438, "c": 7.873, "beta": 109.79}, "sites": [["Sn", "4a", 0, 0.0203, 0], ["Sn", "4a", 0.0562, 0.3924, 0.0997], ["Se", "4a", 0.2369, -0.026, 0.3203], ["Se", "4a", 0.2689, 0.3539, 0.8898], ["Se", "4a", 0.3139, 0.2902, 0.4459]], "relaxed_in": "r²SCAN+rVV10", "starting_structure": "a calculated one from the Alexandria database"}, "values": {"refractive_index_at_long_wavelengths": 3.09, "electronic_permittivity": 9.53, "refractive_index_at_589_nm": 3.41, "refractive_index_at_589_nm_by_polarisation": {"along b": 2.83, "at 17° from a": 3.42, "at 36° from c": 3.9}, "birefringence_at_long_wavelengths": 0.331, "birefringence_at_589_nm": 1.071, "abbe_number": null, "onset_of_direct_absorption_at_1_per_μm_eV": 1.61, "onset_above_band_gap_eV": 0.35, "onset_of_direct_absorption_at_10_per_μm_eV": 1.82, "direct_absorption_at_589_nm_per_μm": 25, "efficiency_of_an_ideal_solar_cell_0.5_μm_thick_by_direct_absorption_percent": 22.4}, "ground_state": {"method": "r²SCAN+rVV10", "program": "dft", "energy_above_hull_meV_per_atom": 125, "magnetic_order": "none"}, "notes_on_the_results": {"notes": ["Every transition is moved up by 0.36 eV, which makes the least direct gap 1.55 eV, as in HSE06. The band gap in HSE06 is 1.26 eV, and without phonons nothing is absorbed between the two.", "The transition across r²SCAN+rVV10's least direct gap, at the zone-boundary point k = (0, 1, 0), is weak: its Kane energy 2|p|²/m is 0.90 eV, as a mean over polarisations. The first transition at that point whose mean Kane energy is 1 eV or more lies 2.04 eV higher.", "Some polarisation reaches 1 per μm at 1.55 eV, and at 1.76 eV all of them do, a spread of 0.20 eV. The first polarisation lies nearly perpendicular to the bc plane and the last at 8° from c, 90° apart.", "Up to 9 eV, the mean ε₂, smoothed by 0.1 eV, has peaks of 8.5 at 2.0 eV and 11 at 4.3 eV.", "Light of 589 nm lies above the direct gap, so the index there is the real part of a complex one, which we haven't tested and which can change fast with the wavelength. The mean index doesn't rise from 656 nm to 486, where it is 4.23 and 2.94, so it has no Abbe number.", "Sunlight (AM1.5G) offers 37.1 mA/cm² above the band gap of 1.26 eV, of which a film 500 nm thick on a mirror, with no reflection at its front, absorbs 25.5 by direct transitions. With only the radiative loss of a perfect absorber with that gap, a film's efficiency would be 22.4%.", "The remaining notes are on the crystal's structure and ground state.", "The crystal's relaxation moved far from the starting structure.", "The crystal's strongest bonds, judged by their lengths, formed chains before its relaxation, and now form a three-dimensional network.", "Another structure of this formula, one built by analogy with a form of Sn₂S₃, in space group Pnma, lies 119 meV per atom below the crystal.", "At its size, the gap in r²SCAN+rVV10 is typically 20 to 40% too narrow, by our tests, and can be under half the real one."]}, "run_times": {"this_property": ["HSE06 single point with band energies (10 atoms, 48 k-points, bands at 7 k-points): 39 s on 16 vCPUs (AMD EPYC).", "r²SCAN+rVV10 single point with independent-particle optics (10 atoms, 100 k-points, 131 bands, k·p interpolation between the k-points): 89 s on 4 vCPUs (AMD EPYC).", "r²SCAN+rVV10 single point with independent-particle optics (10 atoms, 100 k-points, 1 k-point for the optics, 17 empty bands): 58 s on 4 vCPUs (AMD EPYC).", "Together these used 20 vCPU-minutes."]}}